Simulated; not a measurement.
{"formula": "YVO4", "space_group": "I4_1/amd", "property": "Seebeck coefficient against doping and temperature", "of": {"carriers": "electrons"}, "method": {"name": "Boltzmann equation at a constant relaxation time, on HSE06's bands with spin–orbit coupling, as our own script fitted them to its levels and r²SCAN's", "program": "The DFT code and BoltzTraP2 26.3.1", "known_error": "In our only tests with gaps over 1 eV in r²SCAN, on three oxides and TiCoSb, whose gaps reach 2.2 eV, it fell short of all 14 measured coefficients, typically by a third."}, "notes": ["BoltzTraP2 interpolated the bands from 112 k-points that symmetry leaves distinct, and misses further points near the edges by about 1 meV.", "Each mass is that of one parabolic band with as many electrons and the same conductivity or Seebeck coefficient.", "The values without an axis are for grains of all orientations side by side.", "While one sign of carrier conducts, the coefficient depends on how the relaxation time changes with energy, and not on its length. The second set of values has scattering in proportion to the density of states, which in doped crystals missed measurements by more, nearly always falling short, and sometimes had the wrong sign.", "The highest power factor is sought among the dopings of 10¹⁷ to 10²¹ per cm³ that give the coefficient the carriers' own sign, and leave the Fermi level within 0.5 eV of the gap.", "Doping only moves the Fermi level in the static crystal's bands, which is crude at 10²¹ per cm³. Phonon drag and polarons are left out, and whether the crystal can be so doped or so heated isn't calculated.", "The remaining notes are on the crystal's structure and ground state.", "In our tests on thirteen oxides of pentavalent V, the gap in r²SCAN was from 13% narrower than the measured one to 30% wider, and more often wider."], "caution": "The crystal's structure or ground state is in some doubt; see the notes after the results.", "structure": {"origin_choice": 2, "cell": {"a": 7.129, "c": 6.284}, "sites": [["Y", "4a", 0, 0.75, 0.125], ["V", "4b", 0, 0.25, 0.375], ["O", "16h", 0, 0.066, 0.2014]], "relaxed_in": "r²SCAN", "starting_structure": "a measured one from the Crystallography Open Database"}, "values": {"net_doping_per_cm3": [1e+18, 1e+19, 1e+20, 1e+21], "seebeck_coefficient_microvolt_per_K": {"300 K": [-510, -314, -136, -36], "600 K": [-601, -403, -213, -70], "900 K": [-655, -457, -263, -99]}, "seebeck_coefficient_with_scattering_by_density_of_states_microvolt_per_K": {"300 K": [-458, -265, -98, -16], "600 K": [-548, -351, -165, -34], "900 K": [-600, -402, -209, -53]}, "seebeck_coefficient_by_axis_microvolt_per_K": {"a": {"300 K": [-510, -314, -136, -37], "600 K": [-602, -404, -214, -72], "900 K": [-656, -458, -264, -101]}, "c": {"300 K": [-510, -314, -135, -35], "600 K": [-600, -402, -212, -68], "900 K": [-653, -455, -261, -97]}}, "conductivity_over_relaxation_time_1e18_per_ohm_m_s": {"300 K": [0.024, 0.24, 2.4, 20], "600 K": [0.023, 0.23, 2.3, 19], "900 K": [0.022, 0.22, 2.1, 18]}, "conductivity_over_relaxation_time_by_axis_1e18_per_ohm_m_s": {"a": {"300 K": [0.022, 0.21, 2.1, 18], "600 K": [0.021, 0.2, 2.0, 18], "900 K": [0.019, 0.19, 1.9, 17]}, "c": {"300 K": [0.03, 0.3, 2.9, 24], "600 K": [0.028, 0.28, 2.8, 23], "900 K": [0.026, 0.26, 2.6, 22]}}, "fermi_level_above_the_conduction_band_bottom_eV": {"300 K": [-0.09, -0.03, 0.06, 0.29], "600 K": [-0.23, -0.11, 0.02, 0.28], "900 K": [-0.4, -0.22, -0.03, 0.26]}, "conductivity_mass_in_electron_masses": {"300 K": [1.2, 1.2, 1.2, 1.4], "600 K": [1.2, 1.2, 1.2, 1.4], "900 K": [1.3, 1.3, 1.3, 1.5]}, "seebeck_mass_in_electron_masses": {"300 K": [1.1, 1.1, 1.1, 1.2], "600 K": [1.1, 1.1, 1.2, 1.2], "900 K": [1.2, 1.2, 1.2, 1.2]}, "highest_power_factor_over_relaxation_time_1e10_W_per_m_K2_s": {"300 K": 4.4, "600 K": 12, "900 K": 20}, "doping_at_that_power_factor_per_cm3": {"300 K": 1e+20, "600 K": 3e+20, "900 K": 5e+20}, "seebeck_coefficient_at_that_power_factor_microvolt_per_K": {"300 K": -138, "600 K": -136, "900 K": -144}, "gap_of_these_bands_eV": 4.49}, "ground_state": {"method": "r²SCAN", "program": "dft", "energy_above_hull_meV_per_atom": 0, "magnetic_order": "none"}, "notes_on_the_results": {"notes": ["The bands are r²SCAN's, corrected by a fit to HSE06's own levels at 42 k-points. Near the edges the fit misses a point that is left out of it by about 1 meV, on average.", "The bands have a gap of 4.49 eV, against a gap of 3.34 eV in r²SCAN with spin–orbit coupling.", "Within 0.3 eV of their bottom, the conduction bands have minima at Γ (one valley).", "The remaining notes are on the crystal's structure and ground state.", "Only estimates put some other structures of this formula higher, so one may still be lower. They rest on stored DFT results in the DFT code's r²SCAN and the DFT code's r²SCAN+rVV10, shifted by a fit to the scale of the DFT code's r²SCAN. Only the shift depends on structures that a learned potential relaxed."]}, "run_times": {"this_property": ["r²SCAN+SOC single point with band energies, 2 runs (12 atoms, 4×4×4 k-mesh): 35 s (bands at 36 k-points) and 35 s (bands at 101 k-points) on 16 vCPUs.", "r²SCAN+SOC single point with band energies, 2 runs (12 atoms, 4×4×4 k-mesh): 43 s (bands at 3 k-points) and 53 s (bands at 6 k-points) on 4 vCPUs (Intel Xeon).", "Gaussian-process model of a hybrid's correction to the bands, 3 runs: 1 to 2 s each on 4 vCPUs (AMD EPYC), summing to 5 s.", "HSE06+SOC single point with band energies, 2 runs (12 atoms, 3×3×3 k-mesh, light settings): 9.4 min (bands at 16 k-points) and 10 min (bands at 20 k-points) on 16 vCPUs.", "BoltzTraP2, band interpolation and Boltzmann transport (12 atoms, 12 bands, 112 irreducible k-points): 7 s on 4 vCPUs (AMD EPYC).", "BoltzTraP2, band interpolation and search for valleys (12 atoms, 12 bands, 112 irreducible k-points): 3 s on 4 vCPUs (AMD EPYC).", "Together these used 5.6 vCPU-hours."]}}